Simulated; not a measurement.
{"material": "amorphous SiO₂/largely crystalline HfO₂ with an oxide layer of 75% Ti and 25% Eu", "family": "dipole layers between amorphous silica and largely crystalline hafnia", "design": {"dopant": "Eu", "codopant": "Ti", "share": 75}, "added_cations_1e14_per_cm2": {"Eu": 1.81, "Ti": 5.44}, "method": "Learned potentials made this structure. NEP89 quenched the two films, and PET-MAD relaxed them, and then, with every mass set to 25 u, melted the middle of the stack at 5000 K, held it at 3200 K for 4.5 ps, cooled it to 1400 K in 9 ps and then to 100 K, and relaxed it. r²SCAN in VASP at 420 eV (PAW, Γ point, dipole correction) then relaxed it for up to 12 steps, towards 0.12 eV/Å. Atoms tagged 0 stayed where the potentials put them, and those tagged 2 moved as one body. A threshold shift is the vacuum step of a blank, which is the same stack with a layer of HfO₂, less this stack's. The learned potential is poor for open 4f shells, so it melted Y in place of Eu, and only the DFT relaxation tells the two apart. There Eu is trivalent, with its 4f electrons held in the core, so their levels are left out of the gap. Our DFT code has no PAW file of Eu, Gd or Yb with 4f in the core, so VASP calculated these cells. The undoped ones are our DFT code's.", "check_against_measurements": "This method missed its check: for six elements, differences between mean shifts were 0.32 V off, where 0.25 was allowed and predicting no change gives 0.44. That supports a large change's direction, and not its size. The other quantities are unchecked. No measured shift was compared for Eu. Measured with Ti alone, in other stacks: about +0.25 V for 1 nm of its oxide (Maeng et al., Applied Physics Letters 96, 082905, 2010).", "limits": "There is no silicon channel, gate metal or fixed charge, and the layer was put at the interface by hand. The potentials have no explicit long-range electrostatics. PET-MAD's energies favour large dipoles more than r²SCAN's do, so it probably exaggerates differences between layers. The slab's free faces can set its gap. The melt's height is fixed by an assumed volume for each oxide, which the added thickness mostly repeats.", "note": "This is one small glass. Its step scatters from glass to glass by 0.6 to 1.2 V, depending on the layer, so only the mean of many is a prediction. A state's shares are of its weight inside VASP's PAW spheres, and another division would give other shares.", "zero_of_the_shifts": "The blank only adds HfO₂ to HfO₂, which should shift nothing, yet its vacuum step lies 0.26 ± 0.05 V from that of the stack with no layer, for an unknown cause. So the zero of these shifts is unsure by about that much, and those from the blank were mostly more negative than the measured ones. This layer's mean shift is negative from the blank and positive from the stack with no layer, so the calculation doesn't show which way it moves a threshold.", "threshold_shift_of_all_cells_V": {"mean": -0.197, "standard_error": 0.057, "cells": 125, "mean_from_the_stack_with_no_layer": 0.061}, "r2SCAN": {"vacuum_step_hafnia_less_silica_eV": -1.229, "slab_gap_eV": 3.288, "highest_filled_state_shares": {"O": 0.9, "Si": 0.0, "Hf": 0.04, "Ti": 0.05, "Eu": 0.01}, "lowest_empty_state_shares": {"O": 0.07, "Si": 0.01, "Hf": 0.02, "Ti": 0.9, "Eu": 0.01}, "threshold_shift_V": -0.77, "largest_force_left_eV_per_angstrom": 0.083, "dopants": {"Eu": {"effective_coordination_number": 4.84, "oxygen_bond_angstrom": 2.301, "share_of_its_oxygens_on_Si": 0.0, "share_of_its_oxygens_on_Hf": 0.8}, "Ti": {"effective_coordination_number": 4.16, "oxygen_bond_angstrom": 1.858, "share_of_its_oxygens_on_Si": 0.19, "share_of_its_oxygens_on_Hf": 0.57}}, "Si_O_Si_bridges": 46, "oxygens_on_one_Si": 4, "O_O_bonds": 0}, "HSE06_on_that_structure": {"slab_gap_eV": 4.497}, "structure_from_the_learned_potentials": {"cell_angstrom": [10.5, 10.5, 29.0], "elements": "O O O O Si O O Si O O O Si O O Si O O Si O O O O O O O O O O Si O Si O Si O O Si O Si O O O O Si O Si O O Si O O Si Si Si O O Si O O O O O Si Si O Si Si O Si Si Si O O O O O O O O O O O Hf Hf O Hf Hf O O O O O O O O O O O O O Hf O Hf O Hf O O O Hf O O O O Hf O O O O O Hf O Hf O Hf Hf Hf Hf Hf Hf Hf Hf O O O Hf Hf O O Hf O O O Hf O Hf O Ti Ti O O O O O O O Ti O O Ti O O Eu Ti O Ti O O Eu", "tags": "10111101010011110011001101001001100010001001010101010111000000010100100111211111222121211122212122222212121112221111221211211111212212222222111211111111111111111111111", "positions_angstrom": [[1.227, 2.18, 9.61], [8.316, 8.392, 5.409], [4.341, 3.915, 11.646], [10.293, 2.351, 11.813], [1.243, 2.763, 11.117], [8.946, 4.603, 12.239], [6.318, 6.711, 5.231], [4.082, 2.319, 11.494], [1.421, 1.264, 5.485], [6.494, 0.429, 10.395], [6.534, 1.057, 5.91], [5.37, 5.598, 5.922], [4.482, 9.358, 10.281], [4.496, 5.078, 9.432], [9.009, 7.637, 10.777], [1.268, 4.396, 11.208], [9.181, 1.003, 5.551], [1.27, 0.757, 8.782], [7.414, 0.212, 12.997], [7.603, 2.419, 11.64], [0.269, 9.429, 5.686], [5.67, 9.144, 5.718], [8.113, 7.141, 12.036], [3.266, 7.405, 9.099], [2.613, 5.385, 7.526], [6.535, 5.2, 11.338], [7.86, 4.992, 8.087], [8.038, 2.604, 7.268], [4.952, 5.252, 10.968], [3.978, 0.631, 5.686], [2.709, 4.539, 6.142], [9.354, 6.266, 9.948], [3.681, 7.978, 10.566], [3.137, 3.019, 6.439], [5.168, 0.045, 7.983], [8.206, 8.943, 8.31], [1.244, 10.12, 9.931], [0.126, 0.5, 6.068], [1.202, 4.577, 5.549], [2.591, 0.856, 7.855], [2.524, 2.128, 11.919], [9.595, 8.329, 7.731], [6.825, 8.054, 5.992], [4.466, 6.773, 11.363], [2.78, 1.459, 6.354], [4.245, 1.575, 10.033], [8.992, 4.563, 5.747], [7.607, 5.668, 12.465], [10.44, 6.802, 5.757], [8.111, 0.465, 16.064], [10.389, 5.257, 6.23], [1.134, 9.342, 11.403], [3.793, 6.082, 8.366], [10.296, 8.443, 11.272], [9.188, 3.617, 9.831], [6.694, 1.086, 11.876], [3.939, 5.173, 5.254], [8.042, 10.459, 7.744], [7.034, 8.044, 7.621], [0.086, 0.824, 7.681], [4.993, 6.322, 7.323], [9.786, 8.22, 6.116], [7.77, 4.099, 6.737], [8.157, 8.697, 9.887], [9.235, 4.966, 8.956], [5.075, 0.216, 9.604], [6.305, 4.276, 6.079], [5.329, 0.082, 6.36], [8.97, 3.162, 11.357], [7.97, 1.132, 6.632], [10.423, 5.112, 7.864], [2.384, 8.299, 11.441], [4.678, 1.787, 17.88], [4.289, 5.238, 18.215], [5.728, 7.065, 23.715], [9.889, 6.971, 20.132], [4.537, 3.43, 20.104], [7.268, 5.238, 17.916], [10.072, 0.046, 19.984], [1.982, 9.522, 18.674], [8.49, 1.814, 21.953], [1.77, 8.811, 23.341], [4.357, 0.062, 22.242], [5.754, 3.904, 15.798], [9.604, 3.564, 22.242], [5.809, 5.441, 19.577], [5.769, 5.308, 21.759], [0.755, 4.176, 13.993], [7.196, 0.039, 19.751], [3.82, 7.478, 16.041], [8.17, 7.06, 23.767], [2.918, 0.061, 23.766], [3.242, 5.312, 21.954], [9.017, 6.41, 16.138], [0.477, 7.064, 23.713], [0.134, 6.77, 13.399], [5.728, 3.561, 23.717], [0.52, 8.81, 21.756], [2.918, 3.561, 23.769], [1.77, 5.311, 23.341], [8.169, 0.061, 23.765], [7.022, 8.81, 23.343], [8.348, 3.611, 16.188], [1.771, 1.809, 23.341], [1.801, 3.721, 19.722], [0.519, 5.312, 21.755], [7.01, 9.046, 17.695], [0.457, 8.646, 19.533], [4.662, 7.131, 20.166], [3.241, 1.813, 21.953], [8.492, 8.811, 21.952], [8.49, 5.312, 21.951], [8.029, 7.266, 17.688], [9.746, 3.52, 20.142], [2.187, 1.586, 18.507], [1.212, 10.2, 12.759], [8.169, 3.563, 23.769], [5.768, 1.803, 21.759], [1.449, 0.073, 14.778], [0.518, 1.803, 21.757], [3.343, 3.356, 18.423], [4.596, 0.127, 20.102], [7.021, 1.81, 23.343], [5.806, 8.861, 19.622], [2.668, 6.256, 17.105], [0.527, 5.309, 19.623], [0.566, 1.928, 19.642], [8.43, 3.572, 18.397], [4.356, 3.563, 22.245], [5.915, 1.77, 19.673], [2.918, 7.061, 23.767], [5.769, 8.809, 21.759], [7.225, 1.862, 18.039], [9.607, 0.062, 22.24], [7.021, 5.311, 23.343], [3.241, 8.812, 21.952], [0.478, 3.563, 23.711], [4.356, 7.063, 22.242], [5.728, 0.063, 23.715], [0.477, 0.062, 23.713], [9.764, 1.856, 18.111], [8.496, 0.1, 18.157], [10.084, 4.748, 17.989], [9.607, 7.062, 22.24], [2.288, 4.223, 16.936], [7.631, 9.872, 14.654], [10.271, 7.397, 15.125], [6.995, 3.622, 19.839], [7.201, 5.477, 13.979], [1.641, 6.807, 18.796], [7.047, 7.149, 19.503], [1.113, 6.369, 15.919], [0.515, 9.039, 15.468], [4.573, 9.135, 17.978], [0.365, 5.151, 12.691], [5.83, 9.762, 15.219], [6.454, 6.957, 16.337], [7.119, 5.021, 15.815], [9.527, 8.759, 18.103], [0.609, 1.658, 15.342], [6.228, 1.846, 16.15], [5.317, 8.409, 16.377], [3.0, 0.1, 16.145], [3.239, 0.056, 17.918], [8.577, 8.457, 14.653], [5.21, 1.577, 12.43], [0.254, 3.691, 16.024]]}, "structure_after_r2SCAN": {"cell_angstrom": [10.5, 10.5, 29.0], "elements": "O O O O Si O O Si O O O Si O O Si O O Si O O O O O O O O O O Si O Si O Si O O Si O Si O O O O Si O Si O O Si O O Si Si Si O O Si O O O O O Si Si O Si Si O Si Si Si O O O O O O O O O O O Hf Hf O Hf Hf O O O O O O O O O O O O O Hf O Hf O Hf O O O Hf O O O O Hf O O O O O Hf O Hf O Hf Hf Hf Hf Hf Hf Hf Hf O O O Hf Hf O O Hf O O O Hf O Hf O Ti Ti O O O O O O O Ti O O Ti O O Eu Ti O Ti O O Eu", "tags": "10111101010011110011001101001001100010001001010101010111000000010100100111211111222121211122212122222212121112221111221211211111212212222222111211111111111111111111111", "positions_angstrom": [[1.246, 2.164, 9.603], [8.316, 8.392, 5.409], [4.38, 3.915, 11.653], [10.333, 2.353, 11.786], [1.281, 2.77, 11.096], [8.937, 4.563, 12.188], [6.318, 6.711, 5.231], [4.104, 2.324, 11.5], [1.421, 1.264, 5.485], [6.491, 0.424, 10.352], [6.534, 1.057, 5.91], [5.37, 5.598, 5.922], [4.456, 9.372, 10.292], [4.452, 5.04, 9.411], [8.968, 7.609, 10.771], [1.304, 4.403, 11.09], [9.181, 1.003, 5.551], [1.27, 0.757, 8.782], [7.34, 0.062, 12.922], [7.655, 2.338, 11.654], [0.269, 9.429, 5.686], [5.67, 9.144, 5.718], [8.038, 7.091, 11.998], [3.291, 7.415, 9.087], [2.613, 5.385, 7.526], [6.575, 5.149, 11.134], [7.86, 4.992, 8.087], [8.038, 2.604, 7.268], [4.968, 5.232, 10.919], [3.978, 0.631, 5.686], [2.709, 4.539, 6.142], [9.347, 6.246, 9.955], [3.692, 7.969, 10.563], [3.137, 3.019, 6.439], [5.168, 0.045, 7.983], [8.206, 8.943, 8.31], [1.236, 10.091, 9.902], [0.126, 0.5, 6.068], [1.202, 4.577, 5.549], [2.591, 0.856, 7.855], [2.547, 2.145, 11.924], [9.595, 8.329, 7.731], [6.825, 8.054, 5.992], [4.507, 6.761, 11.334], [2.78, 1.459, 6.354], [4.25, 1.582, 10.037], [8.992, 4.563, 5.747], [7.565, 5.581, 12.348], [10.44, 6.802, 5.757], [7.791, 0.115, 15.904], [10.389, 5.257, 6.23], [1.115, 9.287, 11.351], [3.793, 6.082, 8.366], [10.273, 8.398, 11.228], [9.184, 3.593, 9.801], [6.698, 1.038, 11.843], [3.939, 5.173, 5.254], [8.042, 10.459, 7.744], [7.034, 8.044, 7.621], [0.086, 0.824, 7.681], [4.993, 6.322, 7.323], [9.786, 8.22, 6.116], [7.77, 4.099, 6.737], [8.132, 8.683, 9.884], [9.235, 4.966, 8.956], [5.057, 0.216, 9.595], [6.305, 4.276, 6.079], [5.329, 0.082, 6.36], [8.992, 3.116, 11.323], [7.97, 1.132, 6.632], [10.423, 5.112, 7.864], [2.364, 8.242, 11.409], [4.299, 1.517, 17.637], [3.917, 4.861, 17.985], [5.267, 6.688, 23.431], [9.438, 6.602, 19.85], [4.091, 3.058, 19.86], [6.879, 4.88, 17.688], [9.634, -0.337, 19.713], [1.581, 9.133, 18.448], [8.029, 1.437, 21.669], [1.309, 8.434, 23.058], [3.896, -0.315, 21.958], [5.333, 3.668, 15.465], [9.143, 3.187, 21.958], [5.41, 5.081, 19.328], [5.307, 4.931, 21.475], [0.8, 4.124, 13.828], [6.744, -0.33, 19.538], [3.487, 7.092, 15.786], [7.708, 6.683, 23.484], [2.457, -0.316, 23.482], [2.78, 4.935, 21.67], [8.69, 6.041, 15.954], [0.016, 6.686, 23.43], [-0.016, 6.726, 13.324], [5.267, 3.184, 23.433], [0.059, 8.433, 21.472], [2.457, 3.184, 23.485], [1.308, 4.934, 23.057], [7.708, -0.316, 23.482], [6.561, 8.433, 23.059], [7.866, 3.219, 15.962], [1.309, 1.432, 23.058], [1.347, 3.354, 19.465], [0.057, 4.935, 21.471], [6.644, 8.688, 17.483], [0.047, 8.255, 19.28], [4.243, 6.756, 19.892], [2.78, 1.436, 21.669], [8.031, 8.434, 21.668], [8.028, 4.935, 21.668], [7.673, 6.897, 17.482], [9.303, 3.145, 19.888], [1.824, 1.205, 18.376], [1.158, 10.15, 12.7], [7.708, 3.186, 23.485], [5.307, 1.426, 21.476], [1.171, -0.106, 14.718], [0.057, 1.426, 21.474], [2.912, 2.996, 18.203], [4.12, -0.24, 19.77], [6.56, 1.433, 23.06], [5.421, 8.471, 19.366], [2.351, 5.946, 16.964], [0.102, 4.947, 19.38], [0.139, 1.566, 19.389], [8.009, 3.188, 18.158], [3.894, 3.186, 21.962], [5.488, 1.417, 19.404], [2.457, 6.684, 23.483], [5.308, 8.432, 21.475], [6.831, 1.468, 17.831], [9.146, -0.315, 21.956], [6.56, 4.934, 23.06], [2.78, 8.434, 21.668], [0.017, 3.186, 23.427], [3.895, 6.686, 21.959], [5.267, -0.314, 23.431], [0.016, -0.315, 23.43], [9.348, 1.49, 17.889], [8.096, -0.27, 17.976], [9.626, 4.408, 17.781], [9.145, 6.685, 21.956], [1.885, 3.955, 16.771], [7.332, 9.559, 14.501], [9.966, 7.21, 15.049], [6.553, 3.251, 19.576], [6.996, 5.264, 13.782], [1.254, 6.444, 18.636], [6.639, 6.786, 19.265], [0.766, 6.143, 15.849], [0.181, 8.873, 15.361], [4.189, 8.7, 17.746], [0.376, 5.151, 12.566], [5.504, 9.436, 14.958], [6.11, 6.62, 16.123], [6.736, 4.735, 15.588], [9.152, 8.386, 17.838], [0.324, 1.5, 15.187], [5.872, 1.583, 15.853], [4.96, 8.068, 16.122], [2.714, -0.186, 16.026], [2.907, -0.313, 17.836], [8.256, 8.11, 14.554], [5.236, 1.568, 12.43], [-0.146, 3.574, 15.754]]}, "run_times": ["melt and quench of 2 cells with the learned potential PET-MAD, 64 runs (167 atoms): 2,162 to 5,588 s each on 4 vCPUs (AMD EPYC, Intel Xeon).", "r²SCAN relaxation in VASP, 128 runs (167 atoms): 905 to 18,581 s each on 16 vCPUs (AMD EPYC, Intel Xeon).", "HSE06 single point in VASP, 4 runs (167 atoms): 1,545 to 2,309 s each on 16 vCPUs (AMD EPYC)."]}